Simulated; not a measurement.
{"formula": "BeSiN2", "space_group": "I-42d", "property": "doping limits", "method": {"name": "r²SCAN supercells of the charged native defects, at one k-point, corrected for their size, and set against HSE06's band edges", "program": "VASP 6.6.1, with our DFT code for the band edges and the permittivity, and pydefect 0.10.1 for the correction", "known_error": "Where two crystals' limits differed by 0.75 eV or more, the one with the lower value had reached the higher measured carrier density in 26 of 26 p-type pairs, mostly against three oxides, and 36 of 47 n-type ones, and in wide gaps the limits can be too hopeful by 0.7 eV or more."}, "notes": ["The limits are from vacancies of Be, Si and N; interstitial Be, Si and N; the antisites N on Be, N on Si, Be on N, Si on N, Si on Be and Be on Si. Net charges are in brackets, with any spin. With its electrons paired, each is taken at its usual charges, or, if it has none, at growing charges of both signs, up to one that is too great for it, and beyond 4 only as far as its ions' full charges lead. Unpaired electrons are tried where one of those states has a level for them. A listed state needn't be the defect's stable one anywhere in the gap, and at a high charge may include carriers that the host traps beside it. The supercell has 96 atoms, and its images lie 9.5 Å apart. There, at one mean-value k-point, away from Γ, VASP relaxed 103 defect structures with PBEsol, and then, with r²SCAN, each defect's best at each charge that it held. A relaxation stops, often at its first step in the second functional, once it is predicted to gain under 4 meV more in the first or 8 meV in the second, and that gain is counted. One that runs out of steps may have up to 50 meV left. The size correction (after Kumagai and Oba) uses a static permittivity of 8.2 to 8.4 by axis.", "A limit is the Fermi level at which the first of these native defects costs nothing, and says nothing of whether a dopant dissolves or is shallow.", "The remaining notes are on the crystal's structure and ground state.", "The gap in r²SCAN is typically 20 to 30% too narrow, by our tests."], "caution": "Some of these results are doubtful; see the notes after them.", "values": {"host_band_gap_eV": 4.87, "p_type_limit_above_valence_band_eV": 1.64, "n_type_limit_below_conduction_band_eV": -0.02, "growth_for_these_limits": "the best for each doping"}, "structure": {"cell": {"a": 4.051, "c": 8.116}, "sites": [["Be", "4a", 0, 0, 0], ["Si", "4b", 0, 0, 0.5], ["N", "8d", 0.2558, 0.25, 0.125]], "relaxed_in": "r²SCAN", "starting_structure": "a calculated one from the Alexandria database"}, "ground_state": {"method": "r²SCAN", "program": "our DFT code", "energy_above_hull_meV_per_atom": 0, "magnetic_order": "none"}, "notes_on_the_results": {"notes": ["Aligned by the mean electrostatic potential, HSE06's valence-band top lies 0.69 eV below r²SCAN's, and its conduction-band bottom 0.03 eV below r²SCAN's, whose gap is 4.21 eV with the supercell's settings. The chemical potentials are bounded by the crystal's competing phases, calculated in our DFT code with r²SCAN at 0 K, and by N₂ at 1000 K and 1 bar, with free energies from CODATA and the NIST-JANAF tables. Any lower form of its own formula is ignored.", "p-type limit: 1.64 eV, counted from the valence-band top into the gap. With the Fermi level there, Si on Be (2+) costs nothing. This is in the growth that favours p-type doping most, with chemical potentials, counted from the elements at 0 K, of −1.34 eV for Be, −2.18 eV for Si and −1.03 eV for N, in equilibrium with N₂ gas at 1000 K and 1 bar and solid Be₃N₂ from the Materials Project.", "In that growth, with the Fermi level at the valence-band top, the formation energies, in the order in which the donors would pin it, are −3.27 eV for Si on Be (2+), −2.33 eV for interstitial Be (2+), −1.12 eV for the N vacancy (3+), −0.53 eV for Be on N (3+), −0.27 eV for the N vacancy (2+, spin 1/2), −0.14 eV for Be on N (4+, spin 1/2), 0.30 eV for Be on N (5+), 0.32 eV for Si on N (5+), 0.41 eV for interstitial Si (4+), 1.32 eV for Si on N (4+, spin 1/2), 0.62 eV for the N vacancy (+), 3.26 eV for interstitial Si (3+, spin 1/2), 3.45 eV for interstitial N (3+), 2.43 eV for Be on N (2+, spin 1/2), 4.19 eV for N on Be (3+), 4.48 eV for Si on N (3+), 3.56 eV for interstitial N (2+, spin 1/2), 6.72 eV for N on Si (3+), 4.87 eV for N on Be (2+, spin 1/2), 4.92 eV for N on Si (2+, spin 1/2), 6.01 eV for Si on N (2+, spin 1/2), 5.20 eV for interstitial N (+), 5.36 eV for N on Si (+), 6.03 eV for Be on N (+), 6.70 eV for N on Be (+) and 8.11 eV for Si on N (+, spin 1). Where a defect costs more at a greater charge, by these energies it never takes that charge with the Fermi level in the gap. Si on Be (2+) has 4 N at 1.74 Å, where Be had 4 N at 1.77 Å.", "n-type limit: −0.02 eV, counted from the conduction-band bottom into the gap, and so inside the band. Only with the Fermi level there would Be on Si (2−) cost nothing. In a gap this wide, the error in that edge leaves it open whether n-type doping is hindered. This is in the growth that favours n-type doping most, with chemical potentials, counted from the elements at 0 K, of −1.10 eV for Be, 0.00 eV for Si and −2.24 eV for N, in equilibrium with elemental Si and solid Si₃N₄ from the Materials Project.", "In that growth, with the Fermi level at the conduction-band bottom, the formation energies, in the order in which the acceptors would pin it, are 0.05 eV for Be on Si (2−), 0.94 eV for the Be vacancy (2−), 5.41 eV for the Si vacancy (4−), 5.71 eV for the Si vacancy (3−, spin 1/2), 6.64 eV for the N vacancy (3−), 5.18 eV for the N vacancy (2−, spin 1/2), 2.76 eV for Be on Si (−, spin 1/2), 8.70 eV for interstitial N (3−), 9.02 eV for N on Be (3−), 9.73 eV for Be on N (3−), 3.38 eV for the Be vacancy (−, spin 1/2), 11.21 eV for N on Si (3−), 12.51 eV for Si on N (3−), 8.47 eV for Be on N (2−, spin 1/2), 4.28 eV for the N vacancy (−), 8.66 eV for interstitial N (2−, spin 1/2), 8.93 eV for N on Be (2−, spin 1/2), 10.41 eV for N on Si (2−, spin 1/2), 11.60 eV for Si on N (2−, spin 1/2), 6.44 eV for Si on N (−), 7.20 eV for interstitial N (−), 7.75 eV for Be on N (−, spin 1), 9.54 eV for N on Be (−) and 10.63 eV for N on Si (−). Where a defect costs more at a greater charge, by these energies it never takes that charge with the Fermi level in the gap. Be on Si (2−) has 4 N at 1.76 Å, where Si had 4 N at 1.74 Å.", "HSE06 often falls short in a gap this wide. DD-RSH-CAM, a hybrid whose exact exchange follows the crystal's screening in r²SCAN, puts the band edges 5.8 eV apart, by our DFT code and without spin–orbit coupling. With its edges in place of HSE06's, the same defects would give a p-type limit of 2.19 eV and an n-type limit of 0.35 eV. In our tests on four oxides and nitrides, published n-type limits lay within about 0.2 eV of DD-RSH-CAM's, and three p-type ones between the two hybrids'.", "Si on N (7+) and Si on N (6+) are left out, since each doesn't hold that charge here, and takes electrons from the valence band or from distant atoms. N on Be (5−), N on Be (4−), N on Si (5−) and N on Si (4−) are left out, since each doesn't hold that charge here, and gives electrons to the conduction band or to distant atoms. Whether a defect holds a charge was tested only in PBEsol or r²SCAN, so a state that is left out might be held with the Fermi level between r²SCAN's band edge and HSE06's. A hole or an electron in a wide orbital that is made of a band's own states is taken to move with that band's edge from r²SCAN to HSE06. The formation energies above include that change, which is 1.38 eV for N on Si (3+).", "Another form of this crystal is 2 meV per atom lower, so this one may be unstable to a distortion that this supercell can't hold."]}, "run_times": {"this_property": ["Our DFT code, r²SCAN single point (8 atoms, 128 k-points): 5 s on 4 vCPUs (Intel Xeon).", "Our DFT code, HSE06 single point with band energies (8 atoms, 75 k-points, bands at 1 k-point): 8 s on 16 vCPUs (Intel Xeon).", "Our DFT code, r²SCAN single point with band energies (8 atoms, 245 k-points, bands at 4 k-points): 5 s on 4 vCPUs (Intel Xeon).", "Our DFT code, r²SCAN DFPT Γ-point phonons, permittivity and Born charges with their ground state (8 atoms, 128 k-points, further k-points of its own for the field's response): 17 s on 4 vCPUs (AMD EPYC).", "pydefect, finite-size charge corrections, 155 runs: 1 to 5 s each on 4 vCPUs, summing to 5.7 min.", "Our DFT code, r²SCAN DFPT permittivity and Born charges with their ground state (8 atoms, 128 k-points, further k-points of its own for the field's response): 7 s on 4 vCPUs (AMD EPYC).", "Our DFT code, RPA@r²SCAN dielectric matrix at one q-point with its ground state (8 atoms, 9 k-points, 598 empty bands, 150 eV screening cutoff): 9 s on 4 vCPUs (Intel Xeon).", "Our DFT code, DD-RSH-CAM single point (8 atoms, 75 k-points): 6 s on 16 vCPUs (Intel Xeon).", "Our DFT code, DD-RSH-CAM's screened stand-in single point with band energies (8 atoms, 75 k-points, bands at 1 k-point): 9 s on 16 vCPUs (Intel Xeon).", "Its runs, timed or not, include those on the perfect crystal, and any on an element, but not those behind its hull of competing phases."]}}